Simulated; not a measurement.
{"formula": "CsCrCl3", "space_group": "C2/c", "property": "refractive index and optical absorption", "method": {"name": "r²SCAN+U+rVV10 by independent particles, moved to HSE06's gap, without excitons, local fields, phonons or spin–orbit coupling", "program": "dft", "known_error": "We have no test on magnets, and in our tests on 54 other crystals with direct gaps over 1.2 eV, it missed the refractive index measured below the gap by 3% on average."}, "notes": ["The onsets share the error of HSE06's gap. In our tests on 44 magnetic insulators of 3d metals, HSE06 missed the measured gap, mostly an edge of absorption, by 0.7 eV on average, and was usually too wide.", "The remaining notes are on the crystal's structure and ground state.", "In our tests on five chlorides and bromides, the gap in r²SCAN with a U was up to 1.5 eV too narrow.", "r²SCAN+U+rVV10 can choose the wrong magnetic order, or give one to a crystal that really has none.", "With a U, an order of the d orbitals can distort a crystal far more than it really does."], "caution": "Some of these results are doubtful; see the notes after them.", "values": {"refractive_index_at_long_wavelengths": 1.73, "electronic_permittivity": 3.01, "refractive_index_at_589_nm": 1.76, "refractive_index_at_589_nm_by_polarisation": {"at 20° from a": 1.74, "at 6° from b": 1.75, "at 22° from c": 1.78}, "birefringence_at_long_wavelengths": 0.038, "birefringence_at_589_nm": 0.04, "abbe_number": 41, "onset_of_direct_absorption_at_1_per_μm_eV": 3.34, "onset_above_band_gap_eV": 0.05, "onset_of_direct_absorption_at_10_per_μm_eV": 5.92, "direct_absorption_at_589_nm_per_μm": 0, "efficiency_of_an_ideal_solar_cell_0.5_μm_thick_by_direct_absorption_percent": 0.8}, "structure": {"cell": {"a": 7.249, "b": 12.278, "c": 6.157, "beta": 92.73}, "sites": [["Cs", "4e", 0, 0.3366, 0.25], ["Cr", "4a", 0, 0, 0], ["Cl", "4e", 0, 0.8464, 0.25], ["Cl", "8f", 0.2431, 0.0841, 0.218]], "relaxed_in": "r²SCAN+U+rVV10 (U = 1 eV on Cr)", "starting_structure": "a calculated one from the Materials Project"}, "ground_state": {"method": "r²SCAN+U+rVV10", "program": "dft", "energy_above_hull_meV_per_atom": 0, "magnetic_order": "antiferromagnetic"}, "notes_on_the_results": {"notes": ["Every transition is moved up by 1.68 eV, which makes the least direct gap 3.32 eV, as in HSE06. The band gap in HSE06 is 3.29 eV, and without phonons nothing is absorbed between the two.", "The transition across r²SCAN+U+rVV10's least direct gap is weak: its Kane energy 2|p|²/m is 0.02 eV, as a mean over polarisations. No transition at that point up to 3.0 eV higher has a mean Kane energy of 1 eV.", "The polarisations' onsets lie close together: their spread, from where one reaches 1 per μm to where all do, is 0.07 eV.", "Up to 10 eV, the mean ε₂, smoothed, has a peak of 0.80 at 6.0 eV.", "The shift exceeds the gap that it corrects, so the strength of the absorption near the edge is uncertain. Where that absorption is strong, the index is uncertain too, even at long wavelengths. In a magnet one shift for all transitions is crude, and those within an ion's own shell, which colour many such crystals, are missing.", "The remaining notes are on the crystal's structure and ground state.", "The crystal's relaxation began in space group C2/m with 10 atoms in the primitive cell, and didn't keep that symmetry."]}, "run_times": {"this_property": ["HSE06 single point with band energies (20 atoms, 18 k-points, bands at 9 k-points, spin-polarised): 90 s on 32 vCPUs (AMD EPYC).", "r²SCAN+U+rVV10 single point with independent-particle optics, 2 runs (20 atoms, 72 k-points, spin-polarised): 57 s (1 k-point for the optics, 57 empty bands) and 36 min (118 empty bands) on 16 vCPUs (AMD EPYC).", "Together these used 11 vCPU-hours."]}}